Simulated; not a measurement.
{"formula": "AgCuHgSnS4", "space_group": "I-4", "property": "relaxed structure and formation energy", "method": {"name": "r²SCAN", "program": "dft", "known_error": "On compounds other than oxides and halides in our tests, it missed measured formation enthalpies by 0.06 eV per atom and volumes by 1.6% on average. Its competing phases and elements may have used any of our builds. Put on one zero, their energies agreed within 0.13 meV per atom in nine of ten, but about one magnetic run in fifty ended in another state."}, "notes": ["A learned potential took the relaxation's first steps, and DFT finished it. No distortion of lower symmetry was looked for, except any that an order of spins or orbitals brings, so the crystal may be unstable against one.", "The values with spin–orbit coupling rest on a further run, with no atom moved. All the others leave it out.", "The hull is built from a list of measured and predicted phases of these elements, in the same method. Most of those were relaxed by a learned potential and then loosely by DFT, which in a few left the potential's cell as it was.", "In our tests the cohesive energies of 22 transition metals missed by 0.4 eV per atom on average, and a compound carries its elements' errors in proportion.", "Our list of phases has no other structure of this formula, so none was compared.", "r²SCAN puts Cu's and Ag's filled d levels too high, so such a compound's gap is typically 0.6 to 1.1 eV too narrow, and can close."], "caution": "Some of these results are doubtful; see the notes after them.", "values": {"formation_energy_eV_per_atom": -0.347, "energy_above_hull_meV_per_atom": 2, "cohesive_energy_eV_per_atom": 3.14, "band_gap_eV": 0.0, "states_at_fermi_level_per_eV_per_atom": 0.003, "unenhanced_sommerfeld_coefficient_mJ_per_K2_per_mol_of_atoms": 0.007, "density_g_per_cm3": 5.61, "volume_Å3_per_atom": 22.92, "magnetic_order": "none", "formation_energy_with_spin_orbit_eV_per_atom": -0.348, "band_gap_with_spin_orbit_eV": 0.0, "states_at_fermi_level_with_spin_orbit_per_eV_per_atom": 0.002, "dimensions_of_bonding": 3, "is_polar": false, "nearest_neighbours_Å": {"Cu–S": 2.29, "Sn–S": 2.44, "Ag–S": 2.55, "Hg–S": 2.59}, "neighbours": {"Ag": "4 S at 2.55 Å [AgS₄ tetrahedron, angles 105 to 118°]", "Cu": "4 S at 2.29 Å [CuS₄ tetrahedron]", "Hg": "4 S at 2.59 Å [HgS₄ tetrahedron]", "Sn": "4 S at 2.44 Å [SnS₄ tetrahedron]", "S": "1 Cu at 2.29 Å, 1 Sn at 2.44 Å, 1 Ag at 2.55 Å and 1 Hg at 2.59 Å"}, "shortest_distances_of_other_pairs_Å": {"Ag–Hg": 4.0, "Ag–Sn": 4.0, "Cu–Hg": 4.0, "Cu–Sn": 4.0}, "lowest_mixture_of_other_formulas": [{"formula": "Ag2HgSnS4", "space_group": "Pmn2_1", "share_of_atoms": 0.5, "formation_energy_eV_per_atom": -0.308, "structure_is_from": "the Materials Project"}, {"formula": "Cu3SnS4", "space_group": "I-42m", "share_of_atoms": 0.333, "formation_energy_eV_per_atom": -0.435, "structure_is_from": "Alexandria"}, {"formula": "HgS", "space_group": "P3_221", "share_of_atoms": 0.083, "formation_energy_eV_per_atom": -0.24, "structure_is_from": "the Materials Project"}, {"formula": "SnS2", "space_group": "P-3m1", "share_of_atoms": 0.062, "formation_energy_eV_per_atom": -0.492, "structure_is_from": "the Materials Project"}, {"formula": "Hg", "share_of_atoms": 0.021}], "energy_above_that_mixture_meV_per_atom": 2}, "structure": {"cell": {"a": 5.737, "c": 11.142}, "sites": [["Ag", "2a", 0, 0, 0], ["Cu", "2b", 0, 0, 0.5], ["Hg", "2c", 0, 0.5, 0.25], ["Sn", "2d", 0, 0.5, 0.75], ["S", "8g", 0.2199, 0.2426, 0.6176]], "relaxed_in": "r²SCAN", "before_relaxation": {"source": "a calculated one from the Open Quantum Materials Database", "space_group": "I-4", "cell": {"a": 5.787, "c": 11.242}, "sites": [["Ag", "2a", 0, 0, 0], ["Cu", "2b", 0, 0, 0.5], ["Hg", "2c", 0, 0.5, 0.25], ["Sn", "2d", 0, 0.5, 0.75], ["S", "8g", 0.2205, 0.2428, 0.6166]]}}, "notes_on_the_results": {"notes": ["The states at the Fermi level are averaged over about 0.1 eV. The mesh of k-points doesn't resolve so few, so they and the Sommerfeld coefficient are only rough.", "Through its 4 S, Ag shares corners with 4 Cu, 4 Hg and 4 Sn. Through its 4 S, Cu shares corners with 4 Ag, 4 Hg and 4 Sn. Through its 4 S, Hg shares corners with 4 Ag, 4 Cu and 4 Sn. Through its 4 S, Sn shares corners with 4 Ag, 4 Cu and 4 Hg.", "The formation energy is relative to fcc Ag, fcc Cu, solid Hg, grey Sn and orthorhombic S₈.", "No lower state came from starting with parallel spins.", "Any gap is under 0.05 eV, as the valence and conduction bands touch or nearly do. They are at most 0.03 eV apart.", "With spin–orbit coupling any gap is at most 0.01 eV."]}, "run_times": {"relaxation_and_ground_state": ["The learned potential PET-MAD, first guess at the structure, which DFT may not use (8 atoms): 12 s on 4 vCPUs (Intel Xeon).", "r²SCAN single point, 5 runs (8 atoms): from 6 s (6×6×6 k-mesh, light settings) to 30 s (576 k-points) on 4 vCPUs, summing to 77 s.", "r²SCAN relaxation (8 atoms, 200 k-points, 4 steps): 15 s on 4 vCPUs (AMD EPYC 9R45).", "r²SCAN single point with band energies, 2 runs (8 atoms, 245 k-points): 12 s (bands at 168 k-points) and 42 s (bands at 641 k-points) on 16 vCPUs.", "r²SCAN single point with band energies (8 atoms, 245 k-points, bands at 3 k-points): 10 s on 4 vCPUs (AMD EPYC).", "r²SCAN single point with density of states (8 atoms, 5×5×5 k-mesh, 10×10×10 k-mesh for the density of states): 10 s on 16 vCPUs (AMD EPYC).", "r²SCAN+SOC single point with density of states (8 atoms, 5×5×5 k-mesh, 10×10×10 k-mesh for the density of states): 91 s on 16 vCPUs (Intel Xeon).", "r²SCAN+SOC single point with band energies (8 atoms, 5×5×5 k-mesh, bands at 8 k-points): 11 s on 16 vCPUs (AMD EPYC).", "Together these used 52 vCPU-minutes."]}}